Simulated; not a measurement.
{"material": "amorphous SiO₂/largely crystalline HfO₂ with an oxide layer of 75% Sr and 25% Ga", "family": "dipole layers between amorphous silica and largely crystalline hafnia", "design": {"dopant": "Sr", "codopant": "Ga", "share": 25}, "added_cations_1e14_per_cm2": {"Ga": 1.81, "Sr": 5.44}, "method": "Learned potentials made this structure. NEP89 quenched the two films, and PET-MAD relaxed them, and then, with every mass set to 25 u, melted the middle of the stack at 5000 K, held it at 3200 K for 4.5 ps, cooled it to 1400 K in 9 ps and then to 100 K, and relaxed it. r²SCAN at 500 eV (PAW, Γ point, dipole correction) then relaxed it for up to 12 steps, towards 0.12 eV/Å. Atoms tagged 0 stayed where the potentials put them, and those tagged 2 moved as one body. The undoped stacks' and crystalline oxides' values were calculated beforehand in the DFT code, with the same PAW files. A threshold shift is the vacuum step of a blank, which is the same stack with a layer of HfO₂, less this stack's.", "check_against_measurements": "This method missed its check: for six elements, differences between mean shifts were 0.32 V off, where 0.25 was allowed and predicting no change gives 0.44. That supports a large change's direction, and not its size. The other quantities are unchecked. No measured shift was compared for Ga. Measured with Sr alone, in other stacks: the most negative of five caps of unknown dose (Kirsch et al., Applied Physics Letters, 2008), whose shifts were 0.25 to 0.6 V in size (Sivasubramani et al., VLSI Symposium 2007).", "limits": "There is no silicon channel, gate metal or fixed charge, and the layer was put at the interface by hand. The potentials have no explicit long-range electrostatics. PET-MAD's energies favour large dipoles more than r²SCAN's do, so it probably exaggerates differences between layers. The slab's free faces can set its gap. The melt's height is fixed by an assumed volume for each oxide, which the added thickness mostly repeats.", "note": "This is one small glass. Its step scatters from glass to glass by 0.6 to 1.2 V, depending on the layer, so only the mean of many is a prediction. A state's shares are as the DFT code divides it among the atoms, and another division would give other shares.", "zero_of_the_shifts": "The blank only adds HfO₂ to HfO₂, which should shift nothing, yet its vacuum step lies 0.26 ± 0.05 V from that of the stack with no layer, for an unknown cause. So the zero of these shifts is unsure by about that much, and those from the blank were mostly more negative than the measured ones.", "threshold_shift_of_all_cells_V": {"mean": -0.777, "standard_error": 0.074, "cells": 128, "mean_from_the_stack_with_no_layer": -0.512}, "r2SCAN": {"vacuum_step_hafnia_less_silica_eV": -0.702, "slab_gap_eV": 4.409, "highest_filled_state_shares": {"O": 0.95, "Si": 0.0, "Hf": 0.05, "Sr": 0.0, "Ga": 0.0}, "lowest_empty_state_shares": {"O": 0.57, "Si": 0.04, "Hf": 0.22, "Sr": 0.09, "Ga": 0.08}, "threshold_shift_V": -0.443, "largest_force_left_eV_per_angstrom": 0.055, "dopants": {"Ga": {"effective_coordination_number": 4.3, "oxygen_bond_angstrom": 1.891, "share_of_its_oxygens_on_Si": 0.56, "share_of_its_oxygens_on_Hf": 0.56}, "Sr": {"effective_coordination_number": 5.86, "oxygen_bond_angstrom": 2.62, "share_of_its_oxygens_on_Si": 0.36, "share_of_its_oxygens_on_Hf": 0.7}}, "Si_O_Si_bridges": 42, "oxygens_on_one_Si": 12, "O_O_bonds": 0}, "structure_from_the_learned_potentials": {"cell_angstrom": [10.5, 10.5, 29.0], "elements": "O O O O O O O O O Si O O Si Si O Si Si Si O O O O O O O Si O O O O O Si O O O O O O O O O O Si Si Si O Si O O O Si O O O Si Si O O Si Si Si O Si O Si Si O O Si O Si Si O Hf O O Hf Hf Hf O O Hf Hf O O O O Hf O O O O Hf Hf Hf Hf Hf O O O O Hf Hf O O O Hf O Hf O O O Hf Hf O O Hf O O Hf O Hf O O O Hf Hf O O O O O O Hf O O O O O O O O O O Sr O Ga Sr Ga O Sr O O Sr O O Sr O O Sr O", "tags": "01101110110101000101001000100111001000011100110111111101000100000100111121112212122111121122111111222112222212221121222222121221111122122212111111111111111111111", "positions_angstrom": [[2.528, 2.356, 7.776], [2.51, 8.271, 10.854], [9.747, 0.264, 10.567], [9.384, 2.866, 5.503], [0.603, 1.009, 12.549], [9.278, 2.691, 11.653], [4.938, 8.023, 12.722], [5.701, 1.542, 8.161], [4.898, 1.845, 10.629], [1.501, 7.453, 9.913], [9.777, 0.232, 5.772], [1.286, 5.998, 10.503], [1.121, 2.605, 8.55], [4.562, 7.797, 14.286], [4.651, 5.591, 5.233], [5.046, 5.304, 8.387], [5.757, 1.38, 6.548], [10.471, 9.809, 9.481], [10.267, 6.33, 7.588], [7.542, 8.122, 12.741], [6.161, 8.542, 7.89], [0.676, 4.146, 8.393], [5.943, 10.342, 12.216], [8.3, 8.687, 6.221], [2.06, 7.514, 8.374], [2.782, 2.344, 6.157], [3.334, 0.085, 11.44], [6.246, 7.569, 5.447], [6.214, 5.723, 7.355], [0.079, 8.28, 10.042], [1.576, 10.225, 9.345], [10.389, 5.568, 11.236], [2.756, 3.814, 5.469], [6.211, 10.37, 6.074], [7.268, 2.712, 10.224], [10.495, 1.789, 7.708], [9.468, 9.701, 8.227], [2.093, 6.323, 6.064], [4.251, 1.66, 5.935], [4.138, 9.372, 9.194], [0.965, 2.252, 10.129], [6.259, 8.413, 10.462], [6.706, 8.83, 6.394], [8.045, 3.649, 6.089], [2.905, 9.701, 10.183], [4.325, 1.66, 13.265], [3.29, 5.213, 6.052], [3.815, 1.652, 16.063], [6.901, 2.495, 12.925], [4.77, 6.677, 9.232], [4.664, 0.897, 11.913], [5.353, 4.028, 9.285], [3.033, 7.402, 14.271], [2.627, 4.24, 13.747], [1.117, 7.121, 7.102], [7.732, 3.19, 11.751], [1.428, 1.684, 5.508], [7.371, 4.934, 5.261], [9.78, 4.975, 8.354], [10.429, 1.639, 11.261], [6.162, 5.963, 5.75], [6.855, 2.518, 6.113], [9.676, 9.382, 6.656], [8.59, 4.231, 7.529], [10.389, 1.69, 6.076], [5.296, 8.222, 9.187], [3.717, 4.89, 7.582], [0.492, 8.458, 6.411], [6.214, 8.715, 12.036], [9.426, 5.157, 9.948], [5.842, 2.494, 9.503], [1.159, 4.837, 13.855], [3.484, 9.064, 23.767], [4.531, 3.075, 17.281], [6.051, 2.408, 18.545], [4.841, 9.104, 15.28], [1.735, 2.664, 23.337], [1.736, 7.913, 23.334], [3.09, 10.305, 16.526], [6.987, 6.624, 23.703], [3.384, 10.453, 20.195], [3.484, 5.249, 22.236], [5.235, 7.912, 23.335], [8.522, 10.034, 14.736], [4.948, 10.208, 17.78], [3.541, 2.14, 18.973], [7.063, 5.231, 20.087], [10.489, 10.499, 22.236], [4.512, 7.984, 19.25], [8.506, 5.614, 17.45], [10.483, 3.814, 23.76], [5.234, 9.379, 21.947], [1.751, 1.194, 19.554], [5.107, 8.224, 17.337], [5.249, 6.244, 19.691], [10.15, 5.721, 16.053], [5.141, 0.851, 19.484], [9.983, 7.961, 19.194], [10.486, 6.625, 23.703], [3.487, 1.374, 23.709], [1.736, 4.128, 21.945], [6.793, 5.758, 16.144], [8.726, 8.994, 16.301], [8.738, 9.383, 21.943], [1.738, 1.402, 21.755], [8.739, 6.654, 21.749], [8.735, 2.662, 23.33], [10.486, 9.066, 23.761], [8.698, 9.471, 19.578], [6.982, 3.812, 23.756], [5.232, 1.4, 21.749], [6.986, 1.373, 23.7], [8.804, 6.356, 19.428], [1.73, 4.585, 18.937], [5.235, 6.651, 21.752], [8.657, 10.268, 17.783], [5.234, 2.663, 23.33], [8.735, 4.131, 21.942], [8.741, 1.403, 21.747], [10.485, 5.248, 22.235], [1.738, 6.65, 21.752], [6.986, 10.496, 22.234], [10.404, 5.245, 20.106], [3.485, 3.815, 23.763], [1.781, 0.03, 17.952], [6.984, 5.248, 22.235], [3.485, 10.497, 22.24], [7.034, 7.952, 16.554], [10.414, 7.888, 16.08], [3.446, 5.359, 20.035], [7.038, 0.21, 20.114], [0.831, 5.747, 17.634], [1.738, 9.377, 21.943], [8.737, 7.915, 23.331], [7.418, 7.877, 19.5], [3.485, 6.623, 23.707], [10.486, 1.373, 23.707], [5.233, 4.129, 21.94], [0.768, 2.849, 19.055], [6.986, 9.064, 23.76], [3.02, 8.208, 16.972], [10.48, 0.073, 20.129], [5.9, 3.946, 15.938], [3.08, 4.314, 17.493], [1.956, 8.259, 19.421], [1.804, 9.873, 15.081], [1.747, 7.969, 15.413], [6.402, 0.849, 14.56], [8.132, 6.316, 12.939], [9.678, 6.767, 12.058], [2.032, 1.884, 14.161], [5.478, 6.513, 14.771], [0.311, 4.057, 15.063], [8.377, 2.631, 19.627], [8.352, 5.96, 14.769], [7.471, 4.813, 12.075], [5.017, 4.151, 13.471], [5.502, 6.148, 17.692], [0.392, 4.566, 12.411], [9.978, 9.275, 12.875], [0.829, 6.353, 14.43]]}, "structure_after_r2SCAN": {"cell_angstrom": [10.5, 10.5, 29.0], "elements": "O O O O O O O O O Si O O Si Si O Si Si Si O O O O O O O Si O O O O O Si O O O O O O O O O O Si Si Si O Si O O O Si O O O Si Si O O Si Si Si O Si O Si Si O O Si O Si Si O Hf O O Hf Hf Hf O O Hf Hf O O O O Hf O O O O Hf Hf Hf Hf Hf O O O O Hf Hf O O O Hf O Hf O O O Hf Hf O O Hf O O Hf O Hf O O O Hf Hf O O O O O O Hf O O O O O O O O O O Sr O Ga Sr Ga O Sr O O Sr O O Sr O O Sr O", "tags": "01101110110101000101001000100111001000011100110111111101000100000100111121112212122111121122111111222112222212221121222222121221111122122212111111111111111111111", "positions_angstrom": [[2.528, 2.356, 7.776], [2.495, 8.252, 10.856], [9.782, 0.223, 10.572], [9.384, 2.866, 5.503], [0.624, 0.978, 12.558], [9.274, 2.605, 11.613], [4.97, 7.76, 12.56], [5.701, 1.542, 8.161], [4.949, 1.835, 10.678], [1.498, 7.429, 9.912], [9.777, 0.232, 5.772], [1.293, 5.97, 10.491], [1.121, 2.605, 8.55], [4.494, 7.361, 14.061], [4.651, 5.591, 5.233], [5.046, 5.304, 8.387], [5.757, 1.38, 6.548], [10.476, 9.769, 9.478], [10.267, 6.33, 7.588], [7.54, 7.985, 12.736], [6.161, 8.542, 7.89], [0.676, 4.146, 8.393], [5.892, 10.201, 12.247], [8.3, 8.687, 6.221], [2.06, 7.514, 8.374], [2.782, 2.344, 6.157], [3.323, 0.077, 11.393], [6.246, 7.569, 5.447], [6.214, 5.723, 7.355], [0.068, 8.237, 10.026], [1.578, 10.179, 9.314], [10.394, 5.53, 11.207], [2.756, 3.814, 5.469], [6.211, 10.37, 6.074], [7.306, 2.671, 10.128], [10.495, 1.789, 7.708], [9.468, 9.701, 8.227], [2.093, 6.323, 6.064], [4.251, 1.66, 5.935], [4.156, 9.334, 9.206], [0.99, 2.221, 10.121], [6.347, 8.404, 10.426], [6.706, 8.83, 6.394], [8.045, 3.649, 6.089], [2.902, 9.664, 10.162], [4.324, 1.546, 13.27], [3.29, 5.213, 6.052], [3.834, 1.056, 15.96], [6.888, 2.396, 12.81], [4.788, 6.664, 9.252], [4.677, 0.809, 11.913], [5.332, 4.013, 9.29], [2.976, 6.964, 13.908], [2.532, 3.903, 13.639], [1.117, 7.121, 7.102], [7.742, 3.114, 11.672], [1.428, 1.684, 5.508], [7.371, 4.934, 5.261], [9.78, 4.975, 8.354], [10.464, 1.597, 11.258], [6.162, 5.963, 5.75], [6.855, 2.518, 6.113], [9.676, 9.382, 6.656], [8.59, 4.231, 7.529], [10.389, 1.69, 6.076], [5.33, 8.205, 9.198], [3.717, 4.89, 7.582], [0.492, 8.458, 6.411], [6.23, 8.594, 12.02], [9.411, 5.168, 9.928], [5.844, 2.478, 9.499], [1.072, 4.502, 13.748], [3.26, 8.28, 23.542], [4.416, 2.527, 17.146], [5.901, 1.739, 18.346], [4.692, 8.58, 15.156], [1.511, 1.88, 23.111], [1.511, 7.129, 23.109], [3.022, 9.723, 16.293], [6.763, 5.84, 23.478], [3.175, 9.763, 19.96], [3.26, 4.465, 22.011], [5.011, 7.128, 23.11], [8.407, 9.789, 14.69], [4.75, 9.536, 17.643], [3.356, 1.555, 18.841], [6.842, 4.48, 19.866], [10.264, 9.715, 22.011], [4.233, 7.252, 19.02], [8.355, 4.964, 17.245], [10.259, 3.03, 23.535], [5.01, 8.595, 21.722], [1.558, 0.492, 19.333], [4.921, 7.585, 17.164], [5.064, 5.566, 19.474], [10.035, 5.337, 15.986], [4.936, 0.22, 19.313], [9.722, 7.218, 19.088], [10.262, 5.841, 23.478], [3.262, 0.59, 23.484], [1.512, 3.344, 21.72], [6.678, 5.204, 15.942], [8.497, 8.491, 16.072], [8.513, 8.599, 21.718], [1.513, 0.618, 21.53], [8.514, 5.87, 21.524], [8.511, 1.878, 23.104], [10.262, 8.282, 23.536], [8.439, 8.727, 19.398], [6.758, 3.029, 23.531], [5.008, 0.616, 21.524], [6.762, 0.589, 23.475], [8.567, 5.608, 19.266], [1.567, 3.871, 18.721], [5.011, 5.867, 21.526], [8.445, 9.612, 17.647], [5.009, 1.879, 23.105], [8.51, 3.347, 21.716], [8.516, 0.619, 21.522], [10.26, 4.464, 22.009], [1.514, 5.866, 21.526], [6.761, 9.712, 22.009], [10.122, 4.407, 19.875], [3.261, 3.032, 23.537], [1.654, -0.573, 17.675], [6.76, 4.464, 22.009], [3.261, 9.714, 22.015], [6.853, 7.367, 16.407], [10.228, 7.466, 15.976], [3.284, 4.584, 19.78], [6.782, -0.567, 19.912], [0.728, 5.25, 17.564], [1.514, 8.593, 21.718], [8.512, 7.131, 23.106], [7.131, 7.122, 19.306], [3.261, 5.839, 23.481], [10.261, 0.59, 23.481], [5.008, 3.345, 21.715], [0.566, 2.135, 18.788], [6.762, 8.28, 23.535], [2.848, 7.598, 16.696], [10.278, -0.656, 19.891], [5.805, 3.364, 15.741], [2.775, 3.567, 17.175], [1.671, 7.564, 19.052], [1.7, 9.375, 14.812], [1.688, 7.479, 15.124], [6.432, 0.906, 14.586], [8.113, 6.187, 12.872], [9.71, 6.694, 12.091], [2.024, 1.665, 14.287], [5.387, 6.045, 14.534], [0.177, 3.704, 14.896], [8.383, 1.931, 19.391], [8.282, 5.666, 14.659], [7.468, 4.727, 11.95], [4.859, 3.964, 13.116], [5.332, 5.47, 17.456], [0.365, 4.419, 12.274], [10.044, 9.242, 12.925], [0.779, 5.982, 14.399]]}, "run_times": ["melt and quench of 2 cells with the learned potential PET-MAD, 64 runs (161 atoms): 2,079 to 7,228 s each on 4 vCPUs (AMD EPYC, Intel Xeon).", "r²SCAN relaxation, 128 runs (161 atoms): 100 to 903 s each on 16 vCPUs (AMD EPYC, Intel Xeon).", "HSE06 single point, 4 runs (161 atoms): 386 to 603 s each on 16 vCPUs (AMD EPYC)."]}